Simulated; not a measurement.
{"title": "A matched pair for the selective deposition of Mo: Mo(NtBu)₂(NMe₂)₂, with EtOH as the inhibitor, on Mo(110) and on Si₃N₄", "precursor": "Mo(NtBu)₂(NMe₂)₂ [bis(tert-butylimido)bis(dimethylamido)molybdenum]", "inhibitor": "EtOH [ethanol]", "co-reactant": "H₂ [hydrogen]", "series": ["Selective deposition: each precursor, after EtOH [ethanol], on two surfaces. The first is bare Mo(110), and the second is amorphous Si₃N₄ with 4.3 NH₂ and 4.3 NH per nm²", "Selective deposition: Mo(NtBu)₂(NMe₂)₂ [bis(tert-butylimido)bis(dimethylamido)molybdenum], after each inhibitor, on two surfaces. The first is bare Mo(110), and the second is amorphous Si₃N₄ with 4.3 NH₂ and 4.3 NH per nm²"], "method": "Plane-wave PAW DFT, on periodic slabs. Learned potentials quenched any glass and proposed the poses and paths, and r²SCAN+rVV10 refined the lowest, so it gives the structures, bond lengths and charges. The other functionals' energies are single points on those structures, with hybrids only where the slab has a gap. A lower pose or path may exist, and only a few sorts of first reaction were searched. On a layer those were up to three sorts at what is left of the surface, and one attack on the inhibitor.", "known_errors": "Such calculations failed our test of whether they predict a measured selectivity. A kinetic rule, which we fixed beforehand, turned their energies into a call of growth on one surface, on the other, or with no selectivity. It was right for 22 of 50 published cases (44%), where always saying “no selectivity” is right for 25. Of the 25 selective cases it got 6 and had 3 backwards, and it called 9 of the other 25 selective. Where all the functionals agreed it was right for 19 of 38. On 24 further cases it got 11, as does that same guess. This tests the slabs, the energies and that rule together, and says nothing of any one energy's accuracy. The simpler comparisons of rates that are given here weren't tested themselves, and neither they nor the methods' agreement should be read as a forecast of whether or where a film grows. Each surface is one small, ideal patch, which is taken to stay as it is. A rate is that of the most reactive site that was found, however scarce, so a face with few such sites can seem as reactive as one with many. Steps, grain boundaries, dirt, later reactions, the precursor's decomposition in the gas and the growth of nuclei are left out, so a ratio of first steps' rates isn't a film's selectivity. This method's transition states missed our check against measurements: r²SCAN+rVV10 put 18 of 19, mostly of small molecules on silicon and metals, lower against the gas than experiments do, and was off by 0.38 eV on average (76% of their mean size, or 3.7 decades in a rate at 250 °C), and rev-vdW-DF2 by 0.30 eV (59%). A second check judged r²SCAN+rVV10's mean errors by pass marks that we fixed beforehand. Its measurements are mostly of small molecules, and its desorptions mostly of weakly bound ones, near 200 K. The 55 free-energy barriers to desorption from metals were 22% off, mostly too high, which passes, but is no better than guessing one value for all (rev-vdW-DF2 was 30% off, mostly too low, and misses). Without Au and Ag r²SCAN+rVV10's error is 32%, which would miss. The 31 on bare oxides and graphite were 18% off, which passes (rev-vdW-DF2 was 29% off, and misses). The 20 prefactors of desorption were 1.5 decades off, mostly too high, which only just passes, but is no better than guessing one value for all. The 16 free-energy barriers to a first reaction on metals were 26% off, mostly too low, which misses (rev-vdW-DF2 was 26% off, mostly too low, and misses). The 14 free-energy barriers to a layer's decomposition on metals were 51% off, mostly too high, which misses, and is no better than guessing one value for all (rev-vdW-DF2 was 50% off, and misses). The worst was four times too high, in a perfect layer that left its fragments no free site, and 3 more layers gave no value. The 10 chances that a precursor reacts at a collision were 4.2 decades off, too high in 8, which misses, and is no better than guessing one value for all (rev-vdW-DF2 was 4.0 decades off, too high in 8, and misses). About half of those references are our estimates from the dose that saturates a face, whereas the calculation is for its best site. The 12 chances that H₂ or CH₄ reacts at a collision with a metal were 1.6 decades off, too high in 12, which passes (rev-vdW-DF2 was 1.0 decades off, too high in 10, and passes). The 43 full layers' densities were 27% off, which misses. On metals the outcome was right for 42 of 43 molecules that react on heating, and 18 of 27 that leave whole, which misses. Another 5 of its slowest cases hadn't ended. No rate was checked for a precursor of Mo, Ru or Hf, on a native oxide, or for any precursor on a layer. The Si₃N₄ slab isn't in its lowest form. The values here count from the slab as it was prepared, unless they say otherwise.", "definitions": "Energies are electronic ones, in eV, with no zero-point term. A binding energy, a top and a reaction energy count from the surface and the molecule apart, and are negative where they lie lower. A reaction's top is its highest saddle, or what stands in for one, and its products may lie higher still. Its barrier is that top above the whole molecule's bound state, as it's given. No barrier was searched between that state and the gas or a path's start, so the desorption barrier is taken as the binding's size. A reaction's values are those of the site where its path was followed, and its product may lie lower at another. A table of the fastest reaction's rates takes each method's own fastest at each temperature. But on a layer each reaction's way in from the gas was followed too, and gives the top where it's the harder step. A layer's loss counts from the intact layer, with any co-reactant apart. It's that of one of the better-held molecules, so a weaker one may go sooner, and the last ones later. A method that has no value for it is given r²SCAN+rVV10's in the fates. Those and the uptakes are a freshly dosed layer's, before any co-reactant. A star marks what is bound to the surface, and ·H a molecule or ligand that has taken up a hydrogen.", "rates": {"about": "Rates are by transition-state theory, from each named method's energies on r²SCAN+rVV10's structures, with a value for each temperature. The spread is the range of the methods' logarithms. rev-vdW-DF2 and optB88-vdW are close kin, so their agreement shows little. Gases are ideal, with their translation, rigid rotation, symmetry number and spin. Calculated vibrations are r²SCAN+rVV10's harmonic ones, of the whole molecule and of the surface's light atoms that it engages. A small imaginary one counts as real, and any under 50 cm⁻¹ is raised to that. Estimated vibrations come from a rule of ours, which turns a gas's rigid motions into soft vibrations and is fitted to calculated ones, so their prefactors are only typical ones. On 919 calculated states, most of them outside that fit, it misses the free energy's thermal part by 12% on average (about 13-fold in a rate at 280 °C), and by far more with bulky ligands, so it's shifted to match a like calculated state where there is one. For a bulky precursor that is bonded or reacting on an insulator's layer, that shift instead comes from fits of ours to how tightly its structure is held, made on about 4,000 calculated states. With each face left out in turn, they miss those states' thermal part by 5% on average (about threefold in a rate at 250 °C). They're less sure in the most crowded states, and at a top that is no saddle. On a conductor's layer the same fits are used, and are less sure, since they were made on insulators. They're corrected there by half of their mean miss on the clean face, for that precursor or else for others. Every site is taken to cover 0.2 nm², to match the calculated one, to ignore its neighbours and to trap each molecule that strikes it while it's empty. Desorption follows from that by detailed balance. “At once” marks a constant over kT/h, about 10¹³ s⁻¹, where this theory fails and no spread is given. A reaction's rate is how fast an unreacted site is converted for good, if that were its only reaction. A product can fall back until its by-product leaves, or until a further step uses it up, which is assumed to take a second. Only the time that a site spends unreacted is counted, so a rate can exceed that step's. A layer's group that leaves as a molecule counts as lost only once it's in the gas. An H atom that splits off an arriving molecule on a metal is assumed not to return. The rate includes the wait for a molecule, so it can't exceed the collisions, and methods that all reach that limit may still differ on the barrier. Tunnelling, other conformers and a weakly bound molecule's free gliding are left out, so the spread isn't the whole error. These are single steps on an ideal face, and not rates of growth.", "celsius": [150, 250, 350], "pressures_Pa": {"precursor": 10, "inhibitor": 100, "co-reactant": 100}}, "surfaces": {"Mo(110)": {"is": "bare Mo(110)", "work_function_eV": {"r²SCAN+rVV10": 4.75}}, "Si₃N₄": {"is": "amorphous Si₃N₄ with 4.3 NH₂ and 4.3 NH per nm²", "note": "This is one patch of 1.2 nm² of one glass, whose sites differ from each other and from other patches'. Its top has tetrahedra that share an edge, which may be unusually reactive.", "slab's_band_edges_from_the_vacuum_eV": {"r²SCAN+rVV10": {"highest_filled": -4.53, "lowest_empty": -0.76}, "HSE06-D3(BJ)": {"highest_filled": -5.15, "lowest_empty": -0.75}}}}, "precursor_on_the_clean_surfaces": {"Mo(110)": {"cell": "1.54 nm², 88 atoms before the gas, 3×3 k-points and 510 eV", "whole_molecule": {"held_by": "4 bonds between its N and the face's Mo and 4 bonds between its Mo and the face's Mo", "shortest_distances_Å": {"its N to the face's Mo": 1.97, "its Mo to the face's Mo": 2.65}, "its_most_stretched_bond": "Mo–N, by 18%", "bader_charge_of_the_bound_molecule_e": -1.7, "binding_energy_eV": {"r²SCAN+rVV10": -5.3, "rev-vdW-DF2": -4.66, "optB88-vdW": -4.65, "spread": "0.65 eV (12%)"}, "vibrations": "calculated", "desorption": {"log10_prefactor_per_second_at_250_C": 24.0, "log10_rate_constant_per_second": {"r²SCAN+rVV10": [-39.7, -27.5, -19.2], "rev-vdW-DF2": [-32.1, -21.3, -14.1], "optB88-vdW": [-31.9, -21.2, -14.0], "spread": [7.8, 6.3, 5.2]}}}, "fastest_reaction_by_r²SCAN+rVV10_at_250_C": {"equation": "Mo(NtBu)₂(NMe₂)₂ → Mo(NtBu)(NMe₂)₂* + NtBu*", "sort": "scission of its Mo–NtBu bond", "lengths_at_its_top_Å": {"Mo–N, parting": 3.67}, "bader_charge_of_the_gas's_atoms_at_its_end_e": -1.91, "reaction_energy_eV": {"r²SCAN+rVV10": -6.19, "rev-vdW-DF2": -5.48, "optB88-vdW": -5.5, "spread": "0.71 eV (11%)"}, "vibrations": "calculated", "log10_prefactor_per_second_at_250_C": 13.8}, "other_reactions": [{"equation": "Mo(NtBu)₂(NMe₂)₂ → Mo(NtBu)₂(NMe₂)* + NMe₂*", "doubts": ["Some of these results are doubtful; see the notes after them."], "r²SCAN+rVV10": {"reaction_energy_eV": -5.79}, "notes_on_the_results": {"doubts": ["Its reaction energy is that of a lower form of the product, to which no way was calculated."]}}, {"equation": "Mo(NtBu)₂(NMe₂)₂ → C₁₂H₂₉MoN₄* + H*, by C–H scission", "doubts": ["Some of these results are doubtful; see the notes after them."], "r²SCAN+rVV10": {"reaction_energy_eV": -6.25}, "notes_on_the_results": {"doubts": ["Another proposed path, which might be lower, came to nothing in DFT.", "Its reaction energy is that of a lower form of the product, to which no way was calculated."]}}]}, "Si₃N₄": {"cell": "2.33 nm², 210 atoms before the gas, 1×1 k-points and 510 eV", "whole_molecule": {"held_by": "no bond or hydrogen bond, going by distances", "shortest_distances_Å": {"its Mo to the face's H": 3.03}, "bader_charge_of_the_bound_molecule_e": -0.01, "binding_energy_eV": {"r²SCAN+rVV10": -1.11, "rev-vdW-DF2": -0.93, "optB88-vdW": -1.3, "HSE06-D3(BJ)": -1.22, "ωB97M-V": -1.21, "spread": "0.37 eV (33%)"}, "vibrations": "calculated", "desorption": {"log10_prefactor_per_second_at_250_C": 19.0, "log10_rate_constant_per_second": {"r²SCAN+rVV10": [7.0, 9.3, 10.9], "rev-vdW-DF2": [9.2, 11.1, 12.3], "optB88-vdW": [4.8, 7.5, 9.3], "HSE06-D3(BJ)": [5.7, 8.3, 10.0], "ωB97M-V": [5.8, 8.4, 10.0], "spread": [4.4, 3.6, 3.0]}}}, "fastest_reaction_by_r²SCAN+rVV10_at_250_C": {"equation": "N–H* + Mo(NtBu)₂(NMe₂)₂ → N–Mo(NtBu)₂(NMe₂)* + HNMe₂", "sort": "exchange of its NMe₂ with the face's N–H", "lengths_at_its_top_Å": {"N–H, parting": 1.27, "H–N, forming": 1.35, "Mo–N, forming": 2.37}, "reaction_energy_with_the_by_product_in_the_gas_eV": {"r²SCAN+rVV10": -0.75, "rev-vdW-DF2": -0.62, "optB88-vdW": -0.9, "HSE06-D3(BJ)": -1.0, "ωB97M-V": -0.89, "spread": "0.38 eV (51%)"}, "desorption_barrier_of_the_by_product_eV": "The products lie under 0.1 eV higher apart than where the path ended, which may be a strained state.", "vibrations": "calculated", "log10_prefactor_per_second_at_250_C": 10.0}, "other_reactions": [{"equation": "Mo(NtBu)₂(NMe₂)₂ → MoC₁₂H₃₀N₄*, with new covalent bonds, with further changes of bonds", "doubts": ["Some of these results are doubtful; see the notes after them."], "r²SCAN+rVV10": {"reaction_energy_eV": -1.83}, "notes_on_the_results": {"doubts": ["Bonds other than its own changed too, and the energies include that.", "Its reaction energy is that of a lower form of the product, to which no way was calculated."]}}, {"equation": "N–H* + Mo(NtBu)₂(NMe₂)₂ → N–Mo(NtBu)(NHtBu)(NMe₂)₂*", "r²SCAN+rVV10": {"reaction_energy_eV": -0.72}, "notes_on_the_results": {"doubts": ["At 250 °C its product mostly falls back.", "A path with a saddle 0.32 eV lower was passed over, for its poorer product or its other stages."]}}]}}, "inhibitor_on_the_clean_surfaces": {"Mo(110)": {"cell": "1.12 nm², 64 atoms before the gas, 3×3 k-points and 540 eV", "whole_molecule": {"held_by": "2 bonds between its O and the face's Mo", "shortest_distances_Å": {"its O to the face's Mo": 2.36}, "its_most_stretched_bond": "C–O, by 3%", "bader_charge_of_the_bound_molecule_e": -0.04, "binding_energy_eV": {"r²SCAN+rVV10": -1.08, "rev-vdW-DF2": -0.92, "optB88-vdW": -0.96, "spread": "0.16 eV (15%)"}, "vibrations": "calculated", "desorption": {"log10_prefactor_per_second_at_250_C": 16.7, "log10_rate_constant_per_second": {"r²SCAN+rVV10": [4.9, 7.1, 8.7], "rev-vdW-DF2": [6.8, 8.7, 10.0], "optB88-vdW": [6.4, 8.4, 9.7], "spread": [1.9, 1.6, 1.3]}}}, "fastest_reaction_by_r²SCAN+rVV10_at_250_C": {"equation": "EtOH → OEt* + H*, by O–H scission", "sort": "scission of its O–H bond", "lengths_at_its_top_Å": {"O–H, parting": 1.18}, "bader_charge_of_the_gas's_atoms_at_its_end_e": -1.13, "vibrations": "calculated", "log10_prefactor_per_second_at_250_C": 13.0}, "other_reactions": [{"equation": "EtOH → C₂H₅O* + H*, by C–H scission"}]}, "Si₃N₄": {"cell": "1.16 nm², 105 atoms before the gas, 1×1 k-points and 540 eV", "whole_molecule": {"held_by": "1 hydrogen bond between its H and the face's N and 2 hydrogen bonds between its O and the face's H", "shortest_distances_Å": {"its H to the face's N": 1.91, "its O to the face's H": 2.01}, "bader_charge_of_the_bound_molecule_e": -0.04, "binding_energy_eV": {"r²SCAN+rVV10": -0.88, "rev-vdW-DF2": -0.81, "optB88-vdW": -0.9, "HSE06-D3(BJ)": -0.88, "ωB97M-V": -0.84, "spread": "0.09 eV (10%)"}, "vibrations": "calculated", "desorption": {"log10_prefactor_per_second_at_250_C": 16.6, "log10_rate_constant_per_second": {"r²SCAN+rVV10": [7.3, 9.1, 10.3], "rev-vdW-DF2": [8.1, 9.7, 10.8], "optB88-vdW": [7.1, 8.9, 10.1], "HSE06-D3(BJ)": [7.4, 9.1, 10.3], "ωB97M-V": [7.8, 9.5, 10.6], "spread": [1.0, 0.8, 0.7]}}}, "fastest_reaction_by_r²SCAN+rVV10_at_250_C": {"equation": "EtOH → OEt* + H*, by O–H scission, opening one of the face's Si–N bonds", "doubts": ["Some of these results are doubtful; see the notes after them."], "sort": "scission of its O–H bond", "lengths_at_its_top_Å": {"O–H, parting": 1.87, "N–Si, parting": 1.9, "H–N, forming": 1.02, "O–Si, forming": 2.41}, "bader_charge_of_the_gas's_atoms_at_its_end_e": -0.49, "vibrations": "calculated", "log10_prefactor_per_second_at_250_C": 11.8, "notes_on_the_results": {"doubts": ["Its reaction energy is that of a lower form of the product, to which no way was calculated."]}}, "other_reactions": [{"equation": "NH₂* + EtOH → OEt* + NH₃", "r²SCAN+rVV10": {"reaction_energy_with_the_by_product_in_the_gas_eV": -0.73}}]}}, "inhibitor_layers": {"Mo(110)": {"form": "a layer of C₂H₅O from EtOH, held by O–Mo bonds (EtOH → C₂H₅O* + ½ H₂)", "molecules_in_the_cell": 9, "molecules_per_nm2": 5.9, "height_Å": 4.6, "bonds_to_the_face": {"O–Mo": {"for_each_molecule": 2.9, "mean_Å": 2.21}}, "share_of_the_face_hidden_from_above": 0.95, "widest_opening_from_above_Å": 1.1, "widest_opening_with_one_missing_Å": 2.2, "energy_of_adding_the_first_eV": {"r²SCAN+rVV10": -2.02, "rev-vdW-DF2": -1.87, "optB88-vdW": -1.95, "spread": "0.15 eV (7%)"}, "loss_by_heat": {"equation": "C₂H₅O* → C₂H₅* + O*", "doubts": ["Some of these results are doubtful; see the notes after them."], "reaction_energy_eV": {"r²SCAN+rVV10": -0.83, "rev-vdW-DF2": -0.69, "optB88-vdW": -0.66, "spread": "0.17 eV (20%)"}, "vibrations": "calculated and estimated", "log10_rate_of_crossing_its_top_per_molecule_per_second": {"r²SCAN+rVV10": [2.5, 4.6, 6.1], "rev-vdW-DF2": [3.3, 5.2, 6.6], "optB88-vdW": [3.4, 5.3, 6.6], "spread": [0.9, 0.7, 0.5]}, "notes_on_the_results": {"doubts": ["In C₂H₅O* → C₂H₅* + O* nothing was followed to the gas. Its products were reached by no joined path, and may still lie far above their lowest places. So the molecule may decompose nearly as fast as it crosses that top.", "Its reaction energy is that of a lower form of the product, to which no way was calculated.", "The layer is crowded, in that its weakest molecule gains 1.0 eV less than a lone one in r²SCAN+rVV10. Any one molecule's loss can relieve that, so a fast loss may only thin the layer."]}}}, "Si₃N₄": {"form": "a layer of C₂H₅O and H from EtOH, held by O–Si bonds, in which each molecule has opened one of the face's own bonds (EtOH → C₂H₅O* + H*)", "doubts": ["Some of these results are doubtful; see the notes after them."], "molecules_in_the_cell": 2, "molecules_per_nm2": 1.7, "height_Å": 3.8, "bonds_to_the_face": {"O–Si": {"for_each_molecule": 1.0, "mean_Å": 1.65}}, "share_of_the_face_hidden_from_above": 0.34, "widest_opening_from_above_Å": 6.7, "widest_opening_with_one_missing_Å": 8.9, "face's_protons_left_in_the_cell": {"N–H": 17}, "energy_of_adding_the_first_eV": {"r²SCAN+rVV10": -1.98, "rev-vdW-DF2": -1.71, "optB88-vdW": -1.88, "HSE06-D3(BJ)": -1.9, "ωB97M-V": -1.98, "spread": "0.27 eV (14%)"}, "notes_on_the_results": {"doubts": ["By r²SCAN+rVV10 this form wouldn't be taken up in 100 s at 100 Pa and then stay for a second, between 100 and 300 °C, so the layer may not form.", "The layer that we call full hides 34% of the face, not counting the face's own groups, and has an opening 6.7 Å wide. One more molecule can be added, and only our criterion on its energy stops the layer there."]}}}, "precursor_on_a_full_layer": {"Mo(110)": {"note": "These take the layer as given, though r²SCAN+rVV10 doesn't show it to stay at 150 or 250 or 350 °C.", "cell": "1.54 nm², with 160 atoms in the slab and its layer, 2×2 k-points and a cutoff of 540 eV", "not_searched": ["The clean face's reaction Mo(NtBu)₂(NMe₂)₂ → C₁₂H₂₉MoN₄* + H*, by C–H scission wasn't searched here."], "whole_molecule": {"held_by": "no bond or hydrogen bond, going by distances", "shortest_distances_Å": {"its H to an inhibitor's H": 2.25}, "height_of_its_Mo_above_the_undisturbed_layer's_highest_heavy_atom_Å": 4.0, "bader_charge_of_the_bound_molecule_e": 0.02, "binding_energy_eV": {"r²SCAN+rVV10": -0.77, "rev-vdW-DF2": -0.65, "optB88-vdW": -0.99, "spread": "0.34 eV (44%)"}, "vibrations": "estimated", "desorption": {"log10_rate_constant_per_second": {"r²SCAN+rVV10": [11.9, "at once", "at once"], "rev-vdW-DF2": ["at once", "at once", "at once"], "optB88-vdW": [9.3, 11.3, 12.6]}}}, "other_reactions": [{"equation": "Mo(NtBu)₂(NMe₂)₂ → Mo(NtBu)₂(NMe₂)* + NMe₂*", "doubts": ["Some of these results are doubtful; see the notes after them."], "r²SCAN+rVV10": {"reaction_energy_eV": 0.68}, "notes_on_the_results": {"doubts": ["Its saddle wasn't followed down to the reactants and the products.", "Its product has a MoC₁₀H₂₄N₃ with no bond to the face or the layer. Whether that would stay wasn't calculated.", "The search moved inhibitors by up to 2.5 Å across the face, and the energies include that. No barrier to those moves was calculated, so the layer may block more than this shows.", "The single point of the reaction's top lies 0.11 eV below the run that made its structure, so the two are probably in different electronic states."]}}]}, "Si₃N₄": "It wasn't calculated, since this layer isn't shown to stay at any of these temperatures, by any of the methods."}, "precursor_on_a_layer_with_one_molecule_missing": {"Si₃N₄": "It wasn't calculated, since this layer isn't shown to stay at any of these temperatures, by any of the methods."}, "comparison": {"about": "These are calculated steps on ideal slabs, and no forecast of whether or where a film grows, even where the methods agree. A rule that we built on such steps called 22 of 50 published cases of selective deposition rightly (44%), where always saying “no selectivity” gets 25. What follows comes from the same states as the rates above. The precursor's uptake is how often an empty site gains it for at least a second. Where the bound molecule stays that long, every collision is assumed to count, less any that a calculated saddle before that state turns back. Otherwise it's the collisions times the chance of its likeliest reaction that leaves its central atom there. It has a range where a product can fall back or carry that atom off, or where the whole molecule, if it ignored its neighbours, would fill most sites but leaves within a second, as the further step that uses that state up takes a second or no time. Where r²SCAN+rVV10 has a by-product leave within that second, its calculated exit is the further step, and gives no range. By our own criterion the inhibitor stays where a lone molecule takes the layer's form within 100 s at 100 Pa, and then can't return to the gas within a second. A form that loses an H to a metal, or an acidic one to a bare metallic nitride's N or a metal's adsorbed O (whose hop to the metal is assumed), stays instead unless it's over 0.2 eV uphill in free energy, with that H adsorbed or gone as H₂ at 0.1 Pa, and always where we lack the H's energy. The layer is then taken to be complete, unless heat removes one of its molecules, or takes one over the top of a scission on a metal (other than a β hydrogen's), within a second, which may only thin it, and the precursor then has no rate. Nor has it where a form that wouldn't last crosses such a top, or loses one of two fragments other than H, sooner than it returns to the gas. Otherwise, where no form stays the surface is taken to be clean, though a few molecules may still break there, and where only another form does, whose layer wasn't calculated, the precursor has no rate. A layer is full by our own cut-off on what a further molecule gains, and a missing molecule's site is as it was before the inhibitor came. Further bonds, cross-links and reactions of a molecule's leftover ligands are left out, and only a few sorts of loss were searched. A form that has given off a by-product is assumed not to return, though on a hydroxylated oxide it might, by taking a neighbouring OH's proton.", "the_inhibitor's_fate": {"Mo(110)": {"r²SCAN+rVV10": ["thins or decomposes", "thins or decomposes", "thins or decomposes"], "rev-vdW-DF2": ["thins or decomposes", "thins or decomposes", "thins or decomposes"], "optB88-vdW": ["thins or decomposes", "thins or decomposes", "thins or decomposes"]}, "Si₃N₄": {"r²SCAN+rVV10": ["doesn't stay by the paths that were found", "doesn't stay by the paths that were found", "doesn't stay by the paths that were found"], "rev-vdW-DF2": ["doesn't stay by the paths that were found", "doesn't stay by the paths that were found", "doesn't stay by the paths that were found"], "optB88-vdW": ["doesn't stay by the paths that were found", "doesn't stay by the paths that were found", "doesn't stay by the paths that were found"], "HSE06-D3(BJ)": ["doesn't stay by the paths that were found", "doesn't stay by the paths that were found", "doesn't stay by the paths that were found"], "ωB97M-V": ["doesn't stay by the paths that were found", "doesn't stay by the paths that were found", "doesn't stay by the paths that were found"]}}, "log10_of_the_precursor's_uptake_on_Mo(110)_over_that_on_Si₃N₄": {"without the inhibitor": {"r²SCAN+rVV10": [4.6, 5.5, 6.0], "rev-vdW-DF2": [6.9, 7.3, 7.6], "optB88-vdW": [2.8, 4.0, 4.8], "spread": [4.1, 3.3, 2.8]}}, "at_250_C": {"the inhibitor": "By r²SCAN+rVV10, on Mo(110) the inhibitor thins or decomposes, and on Si₃N₄ it doesn't stay by the paths that were found. On Mo(110) heat breaks up a better-held molecule of the layer in very roughly 10^-5 s (C₂H₅O* → C₂H₅* + O*, -0.8 eV), though its fragments may rejoin. What that leaves can differ from the calculated gap. On Si₃N₄ the inhibitor would react in about 10^3.8 s, so a longer dose or a slightly lower barrier would leave some of it. ", "without the inhibitor": "By r²SCAN+rVV10, on Mo(110) the precursor binds by 5.3 eV and stays, and is assumed to be taken up at every collision, which is an upper limit, as any barrier on its way in is left out. On Si₃N₄ the precursor is taken up by reacting (N–H* + Mo(NtBu)₂(NMe₂)₂ → N–Mo(NtBu)₂(NMe₂)* + HNMe₂), at about 10^-1 s⁻¹. Its calculated uptake is at least tenfold faster on Mo(110) by all 3 methods. It's over 1 s⁻¹ on both by optB88-vdW."}}, "run_times": {"about": "Measured hours of all the calculations that this pair draws on, most of which other records share. A card is a GPU.", "programs": ["dft", "dft", "PET-MAD-S 1.6.0", "dft-python", "simple-dftd3 1.7"], "r²SCAN+rVV10": {"core_hours": 4309.0, "card_hours": 0.09}, "rev-vdW-DF2": {"core_hours": 342.0}, "optB88-vdW": {"core_hours": 316.4}, "HSE06-D3(BJ)": {"core_hours": 3.64, "card_hours": 0.13}, "ωB97M-V": {"core_hours": 4.03, "card_hours": 0.38}, "searches, and other runs": {"core_hours": 908.84, "card_hours": 0.34}}}